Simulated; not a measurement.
{"formula": "Cs4SrPb3F12", "space_group": "Im-3m", "property": "orbital make-up of the electronic states", "method": {"name": "r²SCAN, with Löwdin's projections of the states", "program": "our DFT code", "known_error": "In our tests on 61 crystals, our DFT code and VASP agreed within 0.05 eV on a centre and 1 point on a share nine times in ten, but another choice of orbitals often changes a share by 10 to 60% of itself, and typically moves a centre by 0.1 eV, or by 0.3 for an early metal's d and 0.7 for a metal's p."}, "notes": ["Our DFT code projects the states on free atoms' orbitals, made orthogonal by Löwdin's method, and our own script averages over energy, so counts and shares are approximate.", "A shell's centre is the mean energy of the middle 80% of its filled states, over all its element's atoms, and its marks are the means around their 10% and 90% points. Its count includes its share of the bonds, so a formally empty shell has one too.", "What a shell has below the lowest energy that is counted, as in the 2s bands of N, O and F, is left out, so its count can be short.", "Energies are from the valence-band top, and states are counted down to −12 eV, or −17 for Cs 5p and Pb 6s. A shell may have gaps between its marks, so its centre is a mean and needn't be a level. Weight in a distant band can pull a mark far out, and the centre too.", "The shares of the highest filled and the lowest empty state are means over any states that are degenerate with them. Those within 0.3 eV can differ, since a flatter band nearby can outweigh that state.", "The rest of the states lies in shells that aren't named, such as most elements' outer s, or in no orbital, as between the atoms. Most metals' empty p shells aren't projected on, so their neighbours' counts and shares take in part of that weight.", "The empty d shell of Sr is projected on for the shares, and not for the counts.", "The empty d shell of Cs isn't projected on, so the other atoms' shares take in part of that weight.", "The d shell of Sr is wide enough to take in part of the neighbours' states, so its weight in the filled states can be too high.", "These states are calculated without spin–orbit coupling, which would split Cs 5p and Pb 6p.", "The remaining notes are on the crystal's structure and ground state.", "Without spin–orbit coupling, the gap in r²SCAN of a halide of Tl or Pb is typically about 10% too narrow.", "With spin–orbit coupling a gap in r²SCAN is usually too narrow, so it needn't be nearer the real one than the gap without."], "values": {"filled_shells": {"Cs 5p": {"electrons_per_atom": 5.9, "centre_eV": -7.72, "lower_mark_eV": -7.9, "upper_mark_eV": -7.5}, "Pb 6s": {"electrons_per_atom": 1.9, "centre_eV": -5.31, "lower_mark_eV": -8.0, "upper_mark_eV": -0.7}, "Pb 6p": {"electrons_per_atom": 0.7, "centre_eV": -4.35, "lower_mark_eV": -6.4, "upper_mark_eV": -2.8}, "F 2p": {"electrons_per_atom": 5.7, "centre_eV": -3.47, "lower_mark_eV": -4.7, "upper_mark_eV": -2.8}}, "shares_within_0.3_eV_of_the_valence_band_top_percent": {"F 2p": 57, "Pb 6s": 38, "Pb 6p": 2, "the rest": 3}, "shares_within_0.3_eV_of_the_conduction_band_bottom_percent": {"Pb 6p": 74, "F 2p": 5, "the rest": 20}, "shares_of_the_highest_filled_state_percent": {"F 2p": 58, "Pb 6s": 39, "the rest": 3}, "shares_of_the_lowest_empty_state_percent": {"Pb 6p": 75, "F 2p": 5, "the rest": 21}}, "structure": {"cell": {"a": 9.635}, "sites": [["Cs", "8c", 0.25, 0.25, 0.25], ["Sr", "2a", 0, 0, 0], ["Pb", "6b", 0, 0.5, 0.5], ["F", "12d", 0.25, 0, 0.5], ["F", "12e", 0.2476, 0, 0]], "relaxed_in": "r²SCAN", "starting_structure": "a calculated one from the Alexandria database"}, "ground_state": {"method": "r²SCAN", "program": "our DFT code", "energy_above_hull_meV_per_atom": 16, "magnetic_order": "none"}, "notes_on_the_results": {"notes": ["The highest energy at which Cs 5p holds most of the states is −7.52 eV, with no empty range between that and the next filled states."]}, "run_times": {"this_property": ["Our DFT code, r²SCAN single point with density of states, 2 runs (20 atoms, 4×4×4 k-mesh, 8×8×8 k-mesh for the density of states): 22 to 34 s each on 16 vCPUs (Intel Xeon).", "Of these, the runs added for the analysis of the shells (methods run: r²SCAN) used 9.1 vCPU-minutes.", "Of these, the runs added for the analysis of the band edges (methods run: r²SCAN) used 5.9 vCPU-minutes.", "A calculation may also rest on runs that weren't added for it."]}}